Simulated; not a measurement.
{"formula": "Mn2Pd9Ag", "space_group": "P4/mmm", "property": "altermagnetism and spin splitting", "method": {"name": "r²SCAN", "program": "dft", "known_error": "Its classing of a given order agreed with a second analysis for all 137 antiferromagnets in our tests, so it is as sure as the calculated order and structure."}, "notes": ["These values belong to the calculated collinear order, which may well not be the real one, and another order would have others.", "The remaining notes are on the crystal's structure and ground state.", "r²SCAN can give a metal moments that are too large, or that the real one lacks, and can choose the wrong order."], "caution": "The crystal's structure or ground state is in some doubt; see the notes after the results.", "values": {"is_altermagnet": false, "largest_spin_moment_within_a_sphere_μB": 4.18}, "structure": {"cell": {"a": 3.923, "c": 11.737}, "sites": [["Mn", "2g", 0, 0, 0.3345], ["Pd", "1c", 0.5, 0.5, 0], ["Pd", "2e", 0, 0.5, 0.5], ["Pd", "2h", 0.5, 0.5, 0.336], ["Pd", "4i", 0, 0.5, 0.1719], ["Ag", "1a", 0, 0, 0]], "relaxed_in": "r²SCAN", "starting_structure": "a calculated one from the Alexandria database"}, "ground_state": {"method": "r²SCAN", "program": "dft", "energy_above_hull_meV_per_atom": 10, "magnetic_order": "antiferromagnetic", "kind_of_order_is_decided_in_this_method": false}, "notes_on_the_results": {"notes": ["In the calculated order, spins are parallel out to 6.77 Å, and opposed in 1/5 of the Mn–Mn pairs at 7.85 Å and in none at 8.76 Å. The real crystal's pattern can be another.", "It isn't an altermagnet, since a translation takes one spin's atoms to the other's, which makes the two spins' bands the same at every k-point. None of the orders that were searched is one.", "The remaining notes are on the crystal's structure and ground state.", "The magnetic order is undecided, since the lowest states are too close to rank with confidence."]}}